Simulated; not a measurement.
{"formula": "K2MgVBr6", "space_group": "P2_1/c", "property": "magnetic ground state among collinear orders", "method": {"name": "r²SCAN+U+rVV10 (U = 1 eV on V)", "program": "dft", "known_error": "On oxides and halides with a U in our tests, it told rightly whether a magnet has a net moment or is an antiferromagnet in 158 of 184, missed measured ordered moments by 0.3 μB on average, and gave an order to 10 of 11 that really have none. Its competing phases and elements may have used any of our builds. Put on one zero, their energies agreed within 0.13 meV per atom in nine of ten, but about one magnetic run in fifty ended in another state."}, "notes": ["The moments are spins alone, and a site's is that within a sphere whose radius is about 0.4 of its atom's shortest bond.", "In our tests on five chlorides and bromides, the gap in r²SCAN with a U was up to 1.5 eV too narrow."], "caution": "Some of these results are doubtful; see the notes after them.", "structure": {"cell": {"a": 7.2, "b": 7.457, "c": 12.631, "beta": 124.66}, "sites": [["K", "4e", 0.274, 0.0714, 0.7502], ["Mg", "2a", 0, 0, 0], ["V", "2d", 0.5, 0, 0.5], ["Br", "4e", 0.1687, 0.0061, 0.2505], ["Br", "4e", 0.2371, 0.6991, 0.0395], ["Br", "4e", 0.3434, 0.2004, 0.0395]], "relaxed_in": "r²SCAN+U+rVV10 (U = 1 eV on V)", "starting_structure": "a calculated one from the Alexandria database"}, "values": {"magnetic_order": "ferromagnetic", "kind_of_order_is_decided_in_this_method": false, "net_moment_μB_per_formula_unit": 3.0, "magnetisation_T": 0.13, "site_moments_μB": {"V": 2.6}, "list_of_orders": [{"order": "parallel spins", "energy_meV_per_magnetic_atom": 0}, {"order": "spins opposed in none of the V–V pairs at 7.20 Å, half at 7.34 Å and none at 7.46 Å", "energy_meV_per_magnetic_atom": 0.3}, {"order": "spins opposed in all of the V–V pairs at 7.20 Å, half at 7.34 Å and none at 7.46 Å", "energy_meV_per_magnetic_atom": 0.5}, {"order": "spins opposed in none of the V–V pairs at 7.20 Å, all at 7.34 Å and none at 7.46 Å", "energy_meV_per_magnetic_atom": 0.5}]}, "ground_state": {"method": "r²SCAN+U+rVV10", "program": "dft", "energy_above_hull_meV_per_atom": 34}, "notes_on_the_results": {"notes": ["By their coarse meshes of k-points, the list's energies can be several meV off.", "The magnetic order is undecided, since the lowest states are too close to rank with confidence. One of them has opposed spins and no net moment, and the values are for another. The spins lie 7.2 Å or more apart and hardly couple, so they would be paramagnetic at all but the lowest temperatures.", "This is the lowest state found from nine collinear starts. The list's distances and energies, per V, are from rougher runs with fewer k-points, on the structure relaxed from parallel spins. An order that turns over less often, as with two layers up and two down, or unevenly, as with one spin in four, lies closer to parallel spins, at +0.3 meV per V with the full k-points, but isn't counted as the best other state. The gap depends on the order: in r²SCAN+U+rVV10 and on the same k-points, another state, with opposed spins and no net moment, has a gap that is 0.14 eV wider. In the rougher runs, an opposed order at +0.5 meV per V has a gap in r²SCAN+U+rVV10 that is 0.26 eV wider than parallel spins'. The list leaves out further states, from +0.6 up."]}}